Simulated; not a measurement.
{"formula": "Na2BiInSe4", "space_group": "P2/m", "property": "orbital make-up of the electronic states", "method": {"name": "r²SCAN+rVV10, with Löwdin's projections of the states", "program": "our DFT code", "known_error": "In our tests on 61 crystals, our DFT code and VASP agreed within 0.05 eV on a centre and 1 point on a share nine times in ten, but another choice of orbitals often changes a share by 10 to 60% of itself, and typically moves a centre by 0.1 eV, or by 0.3 for an early metal's d and 0.7 for a metal's p."}, "notes": ["Our DFT code projects the states on free atoms' orbitals, made orthogonal by Löwdin's method, and our own script averages over energy, so counts and shares are approximate.", "A shell's centre is the mean energy of the middle 80% of its filled states, over all its element's atoms, and its marks are the means around their 10% and 90% points. Its count includes its share of the bonds, so a formally empty shell has one too.", "Energies are from the valence-band top, and states are counted down to −17 eV. A shell may have gaps between its marks, so its centre is a mean and needn't be a level. Weight in a distant band can pull a mark far out, and the centre too.", "The shares of the highest filled and the lowest empty state are means over any states that are degenerate with them. Those within 0.3 eV can differ, since a flatter band nearby can outweigh that state.", "The rest of the states lies in shells that aren't named, such as most elements' outer s, or in no orbital, as between the atoms. At the lowest empty state it is so large that the named shells are a poor description. Most metals' empty p shells aren't projected on, so their neighbours' counts and shares take in part of that weight.", "These states are calculated without spin–orbit coupling, which would split Bi 6p, In 5p and Se 4p."], "caution": "The crystal's structure or ground state is in some doubt; see the notes after the results.", "values": {"filled_shells": {"Bi 6s": {"electrons_per_atom": 2.0, "centre_eV": -9.82, "lower_mark_eV": -13.4, "upper_mark_eV": -2.4}, "Bi 6p": {"electrons_per_atom": 2.2, "centre_eV": null, "lower_mark_eV": null, "upper_mark_eV": -2.0}, "In 5s": {"electrons_per_atom": 1.0, "centre_eV": -5.65, "lower_mark_eV": -11.3, "upper_mark_eV": -4.6}, "In 5p": {"electrons_per_atom": 1.6, "centre_eV": null, "lower_mark_eV": null, "upper_mark_eV": -1.8}, "Se 4p": {"electrons_per_atom": 4.8, "centre_eV": -1.99, "lower_mark_eV": -4.4, "upper_mark_eV": -0.6}}, "shares_within_0.3_eV_of_the_valence_band_top_percent": {"Se 4p": 85, "Bi 6s": 12, "the rest": 2}, "shares_within_0.3_eV_of_the_conduction_band_bottom_percent": {"In 5s": 42, "Se 4p": 28, "In 5p": 1, "the rest": 29}, "shares_of_the_highest_filled_state_percent": {"Se 4p": 85, "Bi 6s": 13, "the rest": 1}, "shares_of_the_lowest_empty_state_percent": {"In 5s": 37, "Se 4p": 19, "the rest": 44}}, "structure": {"cell": {"a": 7.085, "b": 4.074, "c": 7.342, "beta": 108.65}, "sites": [["Na", "1a", 0, 0, 0], ["Na", "1e", 0.5, 0.5, 0], ["Bi", "1f", 0, 0.5, 0.5], ["In", "1g", 0.5, 0, 0.5], ["Se", "2m", 0.2595, 0, 0.737], ["Se", "2n", 0.2709, 0.5, 0.2724]], "relaxed_in": "r²SCAN+rVV10", "starting_structure": "a calculated one from the Alexandria database"}, "ground_state": {"method": "r²SCAN+rVV10", "program": "our DFT code", "energy_above_hull_meV_per_atom": 14, "magnetic_order": "none"}, "notes_on_the_results": {"notes": ["Part of Bi 6p lies far down, among the s bands, which pull its lower mark down to −10.6 eV, and can pull its centre too, which comes out at −3.86 eV, so neither is given as a value.", "Part of In 5p lies far down, among the s bands, which pull its lower mark down to −12.8 eV, and can pull its centre too, which comes out at −5.64 eV, so neither is given as a value.", "The remaining notes are on the crystal's structure and ground state.", "Spin–orbit coupling narrows the gap in r²SCAN+rVV10 little, if at all. In our tests on such compounds of Pb, Bi or Po, that gap was typically 20 to 30% narrower than HSE06's, which may itself be too wide."]}, "run_times": {"this_property": ["Our DFT code, r²SCAN+rVV10 single point with density of states (8 atoms, 96 k-points, 1,008-point k-mesh for the density of states): 42 s on 16 vCPUs (Intel Xeon)."]}}